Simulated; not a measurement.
{"formula": "NaY(PO4)F", "space_group": "C2/m", "property": "point defect", "of": {"defect": "F vacancy"}, "method": {"name": "DD-RSH-CAM supercell at one k-point, with the atoms held where r²SCAN left them after a search in PBEsol, and corrected for its size", "program": "VASP 6.6.1, with our DFT code for the band gap and the permittivities, and pydefect 0.10.1 for the correction", "known_error": "Seven anion vacancies' levels were 0.2 eV from measured ones on average."}, "notes": ["Charges from +1 to −1 were calculated, in a supercell of 64 atoms whose images lie 9.5 Å apart. There, at one mean-value k-point, away from Γ, VASP relaxed six defect structures with PBEsol, and then, with r²SCAN, the best at each charge that the defect held. A relaxation stops, often at its first step in the second functional, once it is predicted to gain under 4 meV more in the first or 8 meV in the second, and that gain is counted. One that runs out of steps may have up to 50 meV left. The size correction (after Kumagai and Oba) uses a static permittivity of 8.4 to 12.1 by axis.", "In our tests on nine oxides of Zn, Cd or main-group metals, DD-RSH-CAM's gap was always wider than the measured one, by 0.7 eV on average. So this gap may be too wide, and levels may lie nearer one edge or both than is given.", "The remaining notes are on the crystal's structure and ground state.", "The gap in r²SCAN is typically 20 to 30% too narrow, by our tests."], "caution": "Some of these results are doubtful; see the notes after them.", "values": {"host_band_gap_eV": 9.97, "stable_charges": [1, 0, -1], "further_charges_may_be_stable": true, "transition_levels": [{"charges": "+1/0", "above_valence_band_eV": 7.57, "below_conduction_band_eV": 2.41}, {"charges": "0/-1", "above_valence_band_eV": 8.33, "below_conduction_band_eV": 1.64}]}, "structure": {"cell": {"a": 8.916, "b": 6.936, "c": 6.472, "beta": 105.99}, "sites": [["Na", "4g", 0, 0.205, 0], ["Y", "4i", 0.2172, 0, 0.6175], ["P", "4i", 0.346, 0, 0.2233], ["O", "4i", 0.2411, 0, 0.992], ["O", "4i", 0.4821, 0, 0.7744], ["O", "8j", 0.1938, 0.3243, 0.6544], ["F", "4i", 0.0192, 0, 0.3096]], "relaxed_in": "r²SCAN", "starting_structure": "a calculated one from the Materials Project"}, "ground_state": {"method": "r²SCAN", "program": "our DFT code", "energy_above_hull_meV_per_atom": 2, "magnetic_order": "none"}, "notes_on_the_results": {"notes": ["VASP then ran DD-RSH-CAM on three of the defect's structures and on the perfect cell, with the atoms held. Those are the states that were stable in r²SCAN or might become so, and the hybrid hasn't tested any other charge. The valence-band top is the perfect cell's highest level, moved by r²SCAN's step from its k-point to the true top, and the gap of 10.0 eV is DD-RSH-CAM's by our DFT code. DD-RSH-CAM's share of exact exchange falls from 100% at short range to 36% at long range, which is the inverse of the crystal's electronic permittivity, and is half way between at 0.3 Å.", "As the Fermi level rises through the gap, the defect's charge goes from +1 to 0, then −1. (+1/0) lies 7.57 eV above the valence-band top and 2.41 eV below the conduction-band bottom. (0/−1) lies 8.33 eV above the valence-band top and 1.64 eV below the conduction-band bottom.", "Counting from the valence-band top, the study from r²SCAN's energies, in HSE06's gap of 7.5 eV, has (+1/0) at 5.56 eV; (0/−1) at 6.59 eV. That puts (+1/0) 1.96 eV and (0/−1) 0.93 eV below HSE06's conduction-band bottom.", "At a charge of +1, its 2 nearest Y (at first 2.28 Å away) move about 0.2 Å outwards, its 2 nearest Na (at first 2.42 Å away) move about 0.25 Å outwards, its nearest F (at first 2.58 Å away) moves about 0.85 Å inwards, and its nearest O (at first 2.59 Å away) moves about 0.2 Å inwards. At a charge of 0, with one unpaired electron and 77% of the atoms' spin on two Y, its 2 nearest Y (at first 2.28 Å away) move by under 0.05 Å on average, its 2 nearest Na (at first 2.42 Å away) move about 0.1 Å outwards, its nearest F (at first 2.58 Å away) moves by under 0.05 Å on average, and its nearest O (at first 2.59 Å away) moves about 0.05 Å inwards. At a charge of −1, its 2 nearest Y (at first 2.28 Å away) move about 0.1 Å inwards, its 2 nearest Na (at first 2.42 Å away) move about 0.05 Å inwards, its nearest F (at first 2.58 Å away) moves about 0.05 Å outwards, and its nearest O (at first 2.59 Å away) moves about 0.05 Å outwards.", "The study in r²SCAN has these doubts, which the hybrid hasn't tested. With the Fermi level at the conduction-band bottom, O on F's site and a distant vacancy of O together cost 3.5 eV less, so there this vacancy may turn into such a pair."]}, "run_times": {"this_property": ["Our DFT code, r²SCAN DFPT permittivity and Born charges with their ground state (16 atoms, 48 k-points, further k-points of its own for the field's response): 14 s on 4 vCPUs (Intel Xeon 6975P-C).", "Our DFT code, RPA@r²SCAN dielectric matrix at one q-point with its ground state (16 atoms, 4 k-points, 803 empty bands, 150 eV screening cutoff): 19 s on 16 vCPUs (AMD EPYC).", "Our DFT code, DD-RSH-CAM single point (16 atoms, 30 k-points): 62 s on 16 vCPUs (Intel Xeon).", "Our DFT code, DD-RSH-CAM's screened stand-in single point with band energies (16 atoms, 30 k-points, bands at 2 k-points): 44 s on 16 vCPUs (Intel Xeon).", "Our DFT code, r²SCAN single point (16 atoms, 48 k-points): 9 s on 4 vCPUs (Intel Xeon).", "Our DFT code, HSE06 single point with band energies (16 atoms, 30 k-points, bands at 2 k-points): 37 s on 16 vCPUs (Intel Xeon).", "Our DFT code, r²SCAN single point with band energies (16 atoms, 100 k-points, bands at 4 k-points): 13 s on 4 vCPUs (Intel Xeon).", "Our DFT code, r²SCAN DFPT Γ-point phonons, permittivity and Born charges with their ground state (16 atoms, 48 k-points, further k-points of its own for the field's response): 28 s on 16 vCPUs (AMD EPYC).", "pydefect, finite-size charge corrections, 7 runs: 2 to 3 s each on 4 vCPUs, summing to 17 s.", "Its runs, timed or not, include those on the perfect crystal, and the semilocal search for the defect's structures."]}}